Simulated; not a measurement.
{"formula": "EuLu2F8", "space_group": "C2/m", "property": "Mössbauer parameters", "of": {"nucleus": "151Eu"}, "method": {"name": "r²SCAN", "program": "dft", "known_error": "In our tests its isomer shifts missed 26 measured ones by 1.3 mm/s on average, of a range of 14."}, "notes": ["The parameters are for atoms at rest. Velocities are for the γ ray of 21.54 keV. The coupling is eQVzz, for the ground level's tabulated quadrupole moment Q of +903 mb (Stone, IAEA, INDC(NDS)-0833, 2021).", "The isomer shift is against EuF₃, from the density at the nucleus by a straight line that is fitted to the measured shifts of 26 sites. It spreads the shifts of Eu(II) about half as widely again as they are measured. For Eu(III) it has held only in oxides and a fluoride. Beside Cl and Br, r²SCAN left that ion partly divalent, and its shift 4 mm/s too low. We haven't compared this nucleus's calculated couplings with measured ones.", "Spin–orbit coupling is left out, which can move the gradients at and beside Eu and Lu. In our tests it moved some heavy elements' by next to nothing, and Bi's in Bi₂Se₃ by over half.", "The gradients are those of the magnetic state, whose order, uneven filling of the orbitals or slight distortion can give a site a gradient or an asymmetry that the structure's symmetry forbids.", "The remaining notes are on the crystal's structure and ground state.", "r²SCAN can make the volume of a compound of divalent Eu 5% too small.", "r²SCAN puts europium's filled 4f states too high, so the real gap may be much wider than r²SCAN's.", "r²SCAN can choose the wrong magnetic order, or give one to a crystal that really has none."], "caution": "The crystal's structure or ground state is in some doubt; see the notes after the results.", "values": {"sites": {"Eu": {"isomer_shift_mm_per_s": -16.4, "quadrupole_coupling_mm_per_s": 9.08, "Vzz_1e21_V_per_m2": 7.22, "asymmetry": 0.33, "Vzz_axis": "along c"}}}, "structure": {"cell": {"a": 6.8, "b": 10.117, "c": 4.153, "beta": 101.19}, "sites": [["Eu", "2a", 0, 0, 0], ["Lu", "4h", 0, 0.3225, 0.5], ["F", "4g", 0, 0.2518, 0], ["F", "4i", 0.3841, 0, 0.2111], ["F", "8j", 0.1888, 0.1365, 0.5708]], "relaxed_in": "r²SCAN", "starting_structure": "a calculated one from the Alexandria database"}, "ground_state": {"method": "r²SCAN", "program": "dft", "energy_above_hull_meV_per_atom": 6, "magnetic_order": "ferromagnetic", "kind_of_order_is_decided_in_this_method": false}, "notes_on_the_results": {"notes": ["No hyperfine field is given, since in our tests at Eu and Gd its contact part was 3 to 8 times the whole measured field.", "The remaining notes are on the crystal's structure and ground state.", "The magnetic order is undecided, since the lowest states are too close to rank with confidence.", "The gap depends on the order: in r²SCAN and on the same k-points, another state, with opposed spins and no net moment, has a gap that is 0.08 eV wider."]}, "run_times": {"this_property": ["r²SCAN single point with electric field gradients (11 atoms, 288 k-points, spin-polarised): 57 s on 16 vCPUs (Intel Xeon)."]}}